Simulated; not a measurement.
{"formula": "TiMnRuGe", "space_group": "I-4m2", "property": "relaxed structure and formation energy", "method": {"name": "r²SCAN", "program": "dft", "known_error": "On magnetic metals in our tests, it missed measured formation enthalpies by 0.08 eV per atom and volumes by 2% on average. Its competing phases and elements may have used any of our builds. Put on one zero, their energies agreed within 0.13 meV per atom in nine of ten, but about one magnetic run in fifty ended in another state."}, "notes": ["A learned potential took the relaxation's first steps, and DFT finished it. No distortion of lower symmetry was looked for, except any that an order of spins or orbitals brings, so the crystal may be unstable against one.", "The hull is built from a list of measured and predicted phases of these elements, in the same method. Most of those were relaxed by a learned potential and then loosely by DFT, which in a few left the potential's cell as it was.", "In our tests the cohesive energies of 22 transition metals missed by 0.4 eV per atom on average, and a compound carries its elements' errors in proportion.", "The states at the Fermi level are averaged over about 0.1 eV.", "Our list of phases has no other structure of this formula, so none was compared.", "r²SCAN can give a metal moments that are too large, or that the real one lacks, and can choose the wrong order."], "structure": {"cell": {"a": 4.039, "c": 6.879}, "sites": [["Ti", "2a", 0, 0, 0], ["Mn", "2c", 0, 0.5, 0.25], ["Ru", "2d", 0, 0.5, 0.75], ["Ge", "2b", 0, 0, 0.5]], "relaxed_in": "r²SCAN", "before_relaxation": {"source": "a calculated one from the Open Quantum Materials Database", "space_group": "F-43m", "cell": {"a": 5.985}, "sites": [["Ti", "4a", 0, 0, 0], ["Mn", "4c", 0.25, 0.25, 0.25], ["Ru", "4d", 0.75, 0.75, 0.75], ["Ge", "4b", 0.5, 0.5, 0.5]]}}, "values": {"formation_energy_eV_per_atom": -0.45, "energy_above_hull_meV_per_atom": 150, "cohesive_energy_eV_per_atom": 4.97, "band_gap_eV": 0.0, "states_at_fermi_level_per_eV_per_atom": 0.29, "unenhanced_sommerfeld_coefficient_mJ_per_K2_per_mol_of_atoms": 0.69, "density_g_per_cm3": 8.18, "volume_Å3_per_atom": 14.03, "magnetic_order": "antiferromagnetic", "kind_of_order_is_decided_in_this_method": true, "net_moment_μB_per_formula_unit": 0.0, "dimensions_of_bonding": 3, "is_polar": false, "nearest_neighbours_Å": {"Mn–Ge": 2.65, "Ti–Mn": 2.65, "Ti–Ru": 2.65}, "neighbours": {"Ti": "4 Mn at 2.65 Å, 4 Ru at 2.65 Å and 4 Ge at 2.86 Å [cuboctahedron]", "Mn": "4 Ti at 2.65 Å, 4 Ge at 2.65 Å and 4 Ru at 2.86 Å [cuboctahedron]", "Ru": "4 Ti at 2.65 Å, 4 Ge at 2.65 Å and 4 Mn at 2.86 Å [cuboctahedron]", "Ge": "4 Mn at 2.65 Å, 4 Ru at 2.65 Å and 4 Ti at 2.86 Å [cuboctahedron]"}, "lowest_mixture_of_other_formulas": [{"formula": "Ru2TiGe", "space_group": "Fm-3m", "share_of_atoms": 0.5, "formation_energy_eV_per_atom": -0.764, "structure_is_from": "the Materials Project"}, {"formula": "TiMnGe", "space_group": "P-62m", "share_of_atoms": 0.375, "formation_energy_eV_per_atom": -0.582, "structure_is_from": "the Materials Project"}, {"formula": "Mn", "share_of_atoms": 0.125}], "energy_above_that_mixture_meV_per_atom": 150}, "notes_on_the_results": {"notes": ["The crystal's relaxation began in space group F-43m with 4 atoms in the primitive cell, and didn't keep that symmetry.", "The formation energy is relative to ω-Ti (lower in r²SCAN than its usual form), antiferromagnetic δ-Mn (lower in r²SCAN than its usual form), hcp Ru and diamond Ge.", "It has no gap, as the valence and conduction bands overlap, by at least 0.48 eV."]}, "run_times": {"relaxation_and_ground_state": ["The learned potential PET-OMat, first guess at the structure, which DFT may not use (4 atoms): 7 s on 4 vCPUs (Intel Xeon).", "r²SCAN single point, 4 runs (4 atoms, spin-polarised): from 10 s (8×8×8 k-mesh, light settings) to 36 s (6×6×6 k-mesh) on 4 vCPUs (AMD EPYC), summing to 71 s.", "r²SCAN relaxation, 3 runs (4 atoms, 9×9×9 k-mesh, spin-polarised): from 11 s (4 steps) to 23 s (7 steps) on 4 vCPUs (AMD EPYC), summing to 55 s.", "r²SCAN relaxation, 10 runs (spin-polarised): from 11 s (8 atoms, 196 k-points, 8 steps) to 39 s (16 atoms, 200 k-points, 6 steps) on 16 vCPUs (AMD EPYC), summing to 3.4 min.", "r²SCAN single point, 16 runs: from 5 s (4 atoms, 9×9×9 k-mesh, light settings) to 1.7 min (16 atoms, 216 k-points, spin-polarised, light settings) on 4 vCPUs (AMD EPYC), summing to 6.6 min.", "r²SCAN single point with band energies, 2 runs (8 atoms, 720 k-points, spin-polarised): 21 s (bands at 193 k-points) and 31 s (bands at 555 k-points) on 16 vCPUs (AMD EPYC).", "r²SCAN single point with band energies (8 atoms, 720 k-points, bands at 7 k-points, spin-polarised): 35 s on 4 vCPUs (AMD EPYC).", "Together these used 1.8 vCPU-hours."]}}